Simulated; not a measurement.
{"formula": "MoO3Cl", "space_group": "P1", "property": "refractive index and optical absorption", "method": {"name": "r²SCAN+rVV10 by independent particles, moved to HSE06's gap, without excitons, local fields, phonons or spin–orbit coupling", "program": "dft", "known_error": "In our tests on 54 crystals with direct gaps over 1.2 eV, it missed the refractive index measured below the gap by 3% on average, while Abbe numbers were about a quarter too high, and absorption near the edge was often only half the measured."}, "notes": ["Local fields would lower the index and the absorption most for light polarised perpendicular to its layers. In our tests on four layered semiconductors, that index less the one within the layers was 0.2 to 0.6 too high, so a large birefringence may be half the real one, and a small one many times too small or of the wrong sign.", "The onsets share the error of HSE06's gap. We have no test on such crystals, and in our tests on other compounds of early transition metals HSE06 was usually wider than the measured gap, mostly an edge of absorption, by 0.4 to 1.0 eV."], "caution": "Some of these results are doubtful; see the notes after them.", "values": {"refractive_index_at_long_wavelengths": 2.1, "electronic_permittivity": 4.4, "refractive_index_at_589_nm": 2.21, "refractive_index_at_589_nm_by_polarisation": {"at 43° from c": 2.02, "at 17° from a": 2.21, "at 11° from b": 2.39}, "birefringence_at_long_wavelengths": 0.279, "birefringence_at_589_nm": 0.377, "abbe_number": null, "onset_of_direct_absorption_at_1_per_μm_eV": 2.87, "onset_above_band_gap_eV": 1.03, "onset_of_direct_absorption_at_10_per_μm_eV": 3.64, "direct_absorption_at_589_nm_per_μm": 0.032, "efficiency_of_an_ideal_solar_cell_0.5_μm_thick_by_direct_absorption_percent": 4.8}, "structure": {"cell": {"a": 3.769, "b": 7.148, "c": 7.5, "alpha": 62.18, "beta": 80.53, "gamma": 90.1}, "sites": [["Mo", "1a", 0, 0, 0], ["Mo", "1a", 0.1839, 0.5734, 0.8486], ["O", "1a", 0.0808, 0.7629, 0.9555], ["O", "1a", 0.1018, 0.2937, 0.89], ["O", "1a", 0.2646, 0.7232, 0.5937], ["O", "1a", 0.5613, 0.0226, 0.9367], ["O", "1a", 0.6208, 0.534, 0.9135], ["O", "1a", 0.9266, 0.9069, 0.2542], ["Cl", "1a", 0.61, 0.441, 0.4385], ["Cl", "1a", 0.7901, 0.2029, 0.3886]], "relaxed_in": "r²SCAN+rVV10", "starting_structure": "a calculated one from the Alexandria database"}, "ground_state": {"method": "r²SCAN+rVV10", "program": "dft", "energy_above_hull_meV_per_atom": 86, "magnetic_order": "none"}, "notes_on_the_results": {"notes": ["Every transition is moved up by 0.83 eV, which makes the least direct gap 2.08 eV, as in HSE06. The band gap in HSE06 is 1.83 eV, and without phonons nothing is absorbed between the two.", "The transition across r²SCAN+rVV10's least direct gap, at Γ, is forbidden or nearly so: its Kane energy 2|p|²/m is under 0.01 eV. The first transition at that point whose mean Kane energy is 1 eV or more lies 0.79 eV higher.", "Direct absorption that is under 1 per μm, but can still matter in a thick piece, begins at the least direct gap of 2.08 eV.", "Some polarisation reaches 1 per μm at 2.85 eV, and at 3.79 eV all of them do, a spread of 0.94 eV. The first polarisation lies along b and the last perpendicular to the ab plane, 88° apart.", "Up to 9 eV, the mean ε₂, smoothed by 0.1 eV, has peaks of 5.2 at 5.8 eV, 3.9 at 6.9 eV and 3.6 at 8.2 eV.", "Light of 589 nm lies above the direct gap, so the index there is the real part of a complex one, which we haven't tested and which can change fast with the wavelength. The mean index rises by 0.1129 from 656 to 486 nm, for an Abbe number of 10.8, which doesn't count, since the crystal absorbs at or near those wavelengths.", "Sunlight (AM1.5G) offers 18.7 mA/cm² above the band gap of 1.83 eV, of which a film 500 nm thick on a mirror, with no reflection at its front, absorbs 3.5 by direct transitions. With only the radiative loss of a perfect absorber with that gap, a film's efficiency would be 4.8%.", "The remaining notes are on the crystal's structure and ground state.", "The crystal's relaxation moved far from the starting structure.", "At its size, the gap in r²SCAN+rVV10 is typically 20 to 40% too narrow, by our tests, and can be under half the real one."]}, "run_times": {"this_property": ["HSE06 single point (10 atoms, 96 k-points): 15 s on 16 vCPUs (AMD EPYC).", "r²SCAN+rVV10 single point with independent-particle optics (10 atoms, 200 k-points, 100-point k-mesh for the optics, 85 bands, k·p interpolation between the k-points): 31 s on 16 vCPUs (Intel Xeon).", "r²SCAN+rVV10 single point with independent-particle optics (10 atoms, 200 k-points, 1 k-point for the optics, 25 empty bands): 25 s on 16 vCPUs (Intel Xeon).", "Together these used 19 vCPU-minutes."]}}